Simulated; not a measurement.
{"formula": "CuGePS", "space_group": "R3m", "property": "point defect", "of": {"defect": "Mg on Cu's site"}, "method": {"name": "r²SCAN supercell at one k-point, searched from several starting structures in PBEsol, corrected for its size, and set against HSE06's band edges", "program": "VASP 6.6.1, with our DFT code for the band edges and the permittivity, and pydefect 0.10.1 for the correction", "known_error": "Twenty donors' levels were 0.15 eV from measured ones on average, but the seven deeper than 0.1 eV were 0.4 off and the worst 1.4; formation energies were 0.5 eV off for Schottky and Frenkel pairs, nearly all in halides, and a like calculation of neutral oxygen vacancies was 0.8 eV off; those tests had no host whose gap r²SCAN closes."}, "notes": ["The remaining notes are on the crystal's structure and ground state.", "r²SCAN puts Cu's and Ag's filled d levels too high, so such a compound's gap is typically 0.6 to 1.1 eV too narrow, and can close."], "caution": "Some of these results are doubtful; see the notes after them.", "structure": {"cell": {"a": 3.747, "c": 18.463}, "sites": [["Cu", "3a", 0, 0, 0], ["Ge", "3a", 0, 0, 0.4928], ["P", "3a", 0, 0, 0.8798], ["S", "3a", 0, 0, 0.3731]], "relaxed_in": "r²SCAN", "starting_structure": "a calculated one, made by putting other elements into a structure from the Materials Project or the Crystallography Open Database and relaxing it with the learned potential PET-OMat"}, "values": {"host_band_gap_eV": 0.64, "stable_charges": [1, 0], "transition_levels": [{"charges": "+1/0", "above_valence_band_eV": 0.62, "below_conduction_band_eV": 0.03, "kind": "shallow donor"}], "formation_energy_with_fermi_level_at_valence_band_top_eV": {"+1": 0.66, "0": 1.28}, "formation_energy_with_fermi_level_in_mid_gap_eV": 0.98, "growth_for_these_energies": {"favours_the_defect": "most", "chemical_potentials_from_elements_at_0_K_eV": {"Mg": -2.62, "Cu": -0.23}, "in_equilibrium_with": ["elemental Ge", "solid CuGe₂P₃ from Alexandria", "solid MgS from the Materials Project", "solid Mg₂GeS₄ from the Materials Project"]}}, "ground_state": {"method": "r²SCAN", "program": "our DFT code", "energy_above_hull_meV_per_atom": 0, "magnetic_order": "none"}, "notes_on_the_results": {"notes": ["Charges from +1 to −1 were calculated, in a supercell of 48 atoms whose images lie 9.9 Å apart. There, at one mean-value k-point, away from Γ, VASP relaxed nine defect structures with PBEsol, and then, with r²SCAN, the best at each charge that the defect held. A relaxation stops, often at its first step in the second functional, once it is predicted to gain under 4 meV more in the first or 8 meV in the second, and that gain is counted. One that runs out of steps may have up to 50 meV left. The size correction (after Kumagai and Oba) uses a static permittivity of 11.7 to 13.2 by axis, from our DFT code's perturbation theory with r²SCAN. That functional gives this crystal next to no gap, so the permittivity is a rough one, from a coarse k-mesh that avoids the points of high symmetry.", "Aligned by the mean electrostatic potential, HSE06's valence-band top lies 0.53 eV below r²SCAN's, and its conduction-band bottom 0.06 eV above r²SCAN's, whose gap is 0.06 eV with the supercell's settings. Unless it is said below, a deep level stays put while those edges move, so its depth changes by that edge's shift.", "The level (+1/0) is shallow: no deeper state of its electron was found by a search that began in PBEsol, and a hydrogen-like model with a calculated band mass of 0.27 free-electron masses binds it by roughly 0.025 eV.", "At a charge of +1, it has 3 S at 2.37 Å and 1 P at 2.51 Å, where Cu had 1 P at 2.22 Å and 3 S at 2.28 Å.", "At a charge of −1 the extra electrons spread widely from each of the search's usual starting structures that settled in PBEsol, whose conduction band lies too low. So four distorted starting structures were relaxed again at a k-point where that band lies 0.54 eV higher. The lowest structure that kept those electrons localised was relaxed in r²SCAN at the usual k-point, but gave no such state there. A DX centre isn't ruled out.", "With so narrow a gap in r²SCAN the bands are far from parabolic, so the band mass is rough, and so is a shallow level's depth. Only the nearest neighbours are listed, so longer bonds may be left out."]}, "run_times": {"this_property": ["Our DFT code, r²SCAN single point, 2 runs (4 atoms): 5 s (108 k-points) and 19 s (2,916 k-points) on 4 vCPUs (AMD EPYC).", "Our DFT code, HSE06 single point with band energies, 2 runs (4 atoms, 196 k-points): 21 s (bands at 1 k-point) and 25 s (bands at 3 k-points) on 16 vCPUs (AMD EPYC).", "Our DFT code, HSE06 single point (4 atoms, 196 k-points): 13 s on 16 vCPUs (AMD EPYC).", "Our DFT code, r²SCAN single point with band energies (4 atoms, 256 k-points, bands at 4 k-points): 6 s on 4 vCPUs (AMD EPYC).", "Our DFT code, r²SCAN DFPT permittivity and Born charges with their ground state (4 atoms, 108 k-points): 81 s on 4 vCPUs (AMD EPYC).", "Our DFT code, r²SCAN DFPT Γ-point phonons with their ground state (4 atoms, 108 k-points): 3.5 min on 4 vCPUs (AMD EPYC).", "pydefect, finite-size charge corrections, 9 runs: 2 to 3 s each on 4 vCPUs, summing to 21 s.", "Its runs, timed or not, include those on the perfect crystal, and any on an element, but not those behind its hull of competing phases."]}}